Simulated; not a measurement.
{"formula": "ScZr5", "space_group": "P-62m", "property": "relaxed structure and formation energy", "method": {"name": "r²SCAN", "program": "dft", "known_error": "On alloys and other crystals with few anions or none in our tests, it missed measured formation enthalpies by 0.05 eV per atom and volumes by 1.5% on average. Its competing phases and elements may have used any of our builds. Put on one zero, their energies agreed within 0.13 meV per atom in nine of ten, but about one magnetic run in fifty ended in another state."}, "notes": ["A learned potential took the relaxation's first steps, and DFT finished it. No distortion of lower symmetry was looked for, except any that an order of spins or orbitals brings, so the crystal may be unstable against one.", "The hull is built from a list of measured and predicted phases of these elements, in the same method. Most of those were relaxed by a learned potential and then loosely by DFT, which in a few left the potential's cell as it was.", "In our tests the cohesive energies of 22 transition metals missed by 0.4 eV per atom on average, and a compound carries its elements' errors in proportion.", "The states at the Fermi level are averaged over about 0.1 eV.", "A label such as Zr1 counts that element's sites, in the structure's order.", "The formation energy is relative to hcp Sc (ferromagnetic in r²SCAN, unlike the real metal; the moments lower that metal by about 40 meV per Sc atom) and ω-Zr (lower in r²SCAN than its usual form).", "Our list of phases has no other structure of this formula, so none was compared."], "values": {"formation_energy_eV_per_atom": -0.005, "energy_above_hull_meV_per_atom": 13, "cohesive_energy_eV_per_atom": 5.42, "band_gap_eV": 0.0, "states_at_fermi_level_per_eV_per_atom": 0.64, "unenhanced_sommerfeld_coefficient_mJ_per_K2_per_mol_of_atoms": 1.5, "density_g_per_cm3": 5.89, "volume_Å3_per_atom": 23.56, "magnetic_order": "none", "dimensions_of_bonding": 3, "is_polar": false, "nearest_neighbours_Å": {"Zr–Zr": 3.17, "Sc–Zr": 3.19}, "neighbours": {"Sc": "12 Zr (6 at 3.19 and 6 at 3.26 Å) [anticuboctahedron]", "Zr1": "9 Zr (6 at 3.17 and 3 at 3.26 Å) and 3 Sc at 3.26 Å [anticuboctahedron]", "Zr2": "10 Zr (4 at 3.17, 4 at 3.24 and 2 at 3.30 Å) and 2 Sc at 3.19 Å [anticuboctahedron]"}, "lowest_mixture_of_other_formulas": [{"formula": "ScZr8", "space_group": "P6/mmm", "share_of_atoms": 0.938, "formation_energy_eV_per_atom": -0.02, "structure_is_by_analogy": true}, {"formula": "Sc", "share_of_atoms": 0.062}], "energy_above_that_mixture_meV_per_atom": 13}, "structure": {"cell": {"a": 5.64, "c": 5.13}, "sites": [["Sc", "1a", 0, 0, 0], ["Zr", "2c", "1/3", "2/3", 0], ["Zr", "3g", 0.3376, 0, 0.5]], "relaxed_in": "r²SCAN", "before_relaxation": {"source": "a calculated one from the Open Quantum Materials Database", "space_group": "P-62m", "cell": {"a": 5.598, "c": 5.135}, "sites": [["Sc", "1a", 0, 0, 0], ["Zr", "2c", "1/3", "2/3", 0], ["Zr", "3g", 0.3364, 0, 0.5]]}}, "notes_on_the_results": {"notes": ["The relaxed crystal is itself among the listed phases, one built by analogy with a form of ScHf₅.", "No lower state came from starting with parallel spins."]}, "run_times": {"relaxation_and_ground_state": ["The learned potential PET-MAD, first guess at the structure, which DFT may not use (6 atoms): 15 s on 4 vCPUs (AMD EPYC).", "r²SCAN single point, 5 runs (6 atoms): from 8 s (7×7×7 k-mesh, light settings) to 16 s (810 k-points) on 4 vCPUs (AMD EPYC), summing to 62 s.", "r²SCAN relaxation (6 atoms, 7×7×7 k-mesh, 4 steps): 12 s on 4 vCPUs (AMD EPYC).", "r²SCAN relaxation (6 atoms, 810 k-points, 4 steps): 9 s on 16 vCPUs (AMD EPYC).", "r²SCAN single point with band energies (6 atoms, 392 k-points, bands at 147 k-points): 19 s on 4 vCPUs (AMD EPYC).", "Together these used 9.6 vCPU-minutes."]}}